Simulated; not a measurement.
{"formula": "Zn4BeS5", "space_group": "I-4m2", "property": "piezoelectric response", "method": {"name": "r²SCAN, from the Berry phases and stresses of strained cells, the Born charges and the vibrations at Γ, at 0 K", "program": "dft", "known_error": "In our tests of r²SCAN on three crystals like wurtzite, d₃₃ was 2 to 20% from the measured one, and a soft crystal's coefficients, or those whose electrons' and atoms' parts largely cancel, can be much further off."}, "notes": ["The coefficients are the independent ones of one domain, in Voigt's notation, with x along a and y in the plane of a and b. e is for a held strain, and d for a free crystal.", "The remaining notes are on the crystal's structure and ground state.", "The gap in r²SCAN is typically 20 to 30% too narrow, by our tests."], "caution": "Some of these results are doubtful; see the notes after them.", "values": {"largest_longitudinal_e_C_per_m2": 0.08, "largest_longitudinal_d_pC_per_N": 0.8, "largest_shear_d_pC_per_N": 1.6, "size_of_hydrostatic_d_pC_per_N": 0.0, "largest_longitudinal_g_mV_m_per_N": 10.2, "largest_thickness_coupling_k2_percent": 0.1, "largest_shear_thickness_coupling_k2_percent": 0.1, "largest_clamped_film_e31f_C_per_m2": 0.09, "largest_harvesting_figure_GPa": 0.1, "e_C_per_m2": {"e15": -0.06, "e31": -0.09}, "d_pC_per_N": {"d15": -1.1, "d31": -0.8}, "elastic_constants_GPa": {"C11": 144, "C12": 35.5, "C13": 65.6, "C33": 119, "C44": 53.6, "C66": 25.7}}, "structure": {"cell": {"a": 3.726, "c": 26.625}, "sites": [["Zn", "4e", 0, 0, 0.1981], ["Zn", "4e", 0, 0, 0.4057], ["Be", "2a", 0, 0, 0], ["S", "2c", 0, 0.5, 0.25], ["S", "4f", 0, 0.5, 0.042], ["S", "4f", 0, 0.5, 0.6462]], "relaxed_in": "r²SCAN", "starting_structure": "a calculated one, made by putting other elements into a structure from the Materials Project or the Crystallography Open Database and relaxing it with the learned potential PET-OMat"}, "ground_state": {"method": "r²SCAN", "program": "dft", "energy_above_hull_meV_per_atom": 22, "magnetic_order": "none"}, "notes_on_the_results": {"notes": ["The longitudinal e is largest in size along (x, y, z) = (0.82, 0.00, 0.58), at −0.08 C/m². Of that, +0.76 comes from the electrons with the atoms held, and −0.84 from the atoms' shifts.", "A plate's most nearly longitudinal thickness vibration has a coupling k² of up to 0.1%, with the plate's normal along (x, y, z) = (0.81, 0.00, 0.58). Along it, the static permittivity with the cell held is 8.4, and the stiffness against stretching is 154 GPa. A shear thickness vibration's k² is up to 0.1%, with the normal along (x, y, z) = (0.50, 0.50, 0.71). Its motion is along (x, y, z) = (0.71, −0.71, 0.00), with an e of 0.08 C/m² in size and a stiffness at zero field of 53.9 GPa. The static permittivity along that normal is 8.4.", "In a film that its substrate holds in the plane, the transverse coefficient e₃₁,f, which is the charge on its faces for a stretch in the plane, is up to 0.09 C/m² in size, with the film's normal along c. With that normal, e₃₁,f is −0.09 C/m² for a stretch along (x, y, z) = (1.00, 0.00, 0.00), against +0.09 for one across that. Of the −0.09, +0.64 comes from the electrons with the atoms held, and −0.73 from the atoms' shifts, to which the vibration at 310 cm⁻¹ (75% S and 22% Zn, by kinetic energy) gives −0.38. The harvesting figure e₃₁,f²/ε is up to 0.1 GPa, with the normal along c, where the film's relative permittivity is 8.2.", "In size, the largest longitudinal d is 0.8 pC/N, along (x, y, z) = (0.82, 0.00, 0.58). The largest voltage coefficient g of a plate with electrodes on its faces, which is d over the free crystal's permittivity, both along its normal, is 10.2 mV m/N, along (x, y, z) = (0.81, 0.00, 0.58). The largest shear coefficient of any cut is 1.6 pC/N in size, with the field along c, and the shear in the plane normal to the field. The crystal isn't polar, so an equal pressure on all sides gives no polarisation.", "No total e here reaches 0.1 C/m², and two programs' values can differ by 0.02 C/m², so e and the figures that follow from it are rough."]}, "run_times": {"this_property": ["r²SCAN DFPT Γ-point phonons, permittivity and Born charges with their ground state (10 atoms, 49 k-points, further k-points of its own for the field's response): 24 s on 16 vCPUs (AMD EPYC).", "r²SCAN single point with Berry-phase polarisation, 3 runs (10 atoms, 7×7×7 k-mesh): 31 to 61 s each on 4 vCPUs (AMD EPYC), summing to 2.5 min.", "r²SCAN single point with Berry-phase polarisation, 2 runs (10 atoms, 7×7×7 k-mesh): 24 to 25 s each on 16 vCPUs (AMD EPYC).", "Together these used 29 vCPU-minutes."]}}